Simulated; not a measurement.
{"formula": "Ga0.622Al0.378Sb", "space_group": "F-43m", "property": "random alloy", "of": {"alloy": "Ga1-xAlxSb", "x": 0.378}, "method": {"name": "r²SCAN+rVV10 on a special quasirandom cell of 90 atoms, at 0 K and without the entropy of mixing; the gap is HSE06's without spin–orbit coupling, self-consistent on one k-point, plus what a dense mesh adds in the end members, and with degenerate band edges averaged", "program": "The DFT code, and icet 4.0 for the arrangement", "known_error": "In our tests on 14 alloys of tetrahedral semiconductors, the gap (with spin–orbit coupling, where that was calculated) was on average 0.2 eV narrower than the measured one (mostly at low temperature); outside the nitrides the bowing was on average 0.1 eV off, and usually too small; and six alloys' interaction parameters lay on average 0.03 eV from those fitted to phase diagrams, usually above."}, "notes": ["A point with no name holds a band edge of an end member, and in the alloy may lie on a valley's slope.", "The gap with spin–orbit coupling is HSE06's, less the 0.21 eV that the coupling takes from the end members' gaps in r²SCAN+rVV10, in proportion.", "The distances are means over each shared site's 4 nearest atoms.", "The formation energy is relative to fcc Al, α-Ga and rhombohedral Sb.", "Our list of phases has no other structure of this formula, so none was compared.", "Coordinates of k are in the reciprocal axes of the conventional cell."], "caution": "Some of these results are doubtful; see the notes after them.", "values": {"band_gap_eV": 1.32, "band_gap_with_spin_orbit_eV": 1.11, "gap_type": null, "valence_top_at": "Γ", "conduction_bottom_at": "L", "least_direct_gap_eV": 1.33, "gaps_to_the_conduction_edge_at_other_points_eV": {"near k = (0.39, 0.39, 0.39)": 1.38, "near k = (0.89, 0, 0)": 1.52}, "bowing_at_this_x_eV": 0.29, "end_members_gaps_in_this_structure_eV": {"GaSb": 0.87, "AlSb": 1.76}, "mixing_energy_meV_per_atom": 3.4, "interaction_parameter_eV_per_shared_site": 0.029, "formation_energy_eV_per_atom": -0.215, "density_g_per_cm3": 5.07, "volume_Å3_per_atom": 28.74, "volume_above_vegards_law_percent": 0.1, "mean_nearest_neighbour_distances_Å": {"Ga–Sb": 2.65, "Al–Sb": 2.66}}, "structure": {"cell": {"a": 6.126}, "sites": [[{"Ga": 0.622, "Al": 0.378}, "4a", 0, 0, 0], ["Sb", "4c", 0.25, 0.25, 0.25]], "relaxed_in": "r²SCAN+rVV10", "starting_structure": "one between the relaxed GaSb and AlSb, both begun in the structure of GaSb, which is a calculated one from the Materials Project"}, "ground_state": {"method": "r²SCAN+rVV10", "program": "dft", "energy_above_hull_meV_per_atom": 3}, "notes_on_the_results": {"notes": ["The direct and indirect gaps are too close to tell which is the smaller.", "The bowing is of the gap from Γ to L, which is 1.04 eV in GaSb and 1.97 in AlSb.", "The structure is the supercell's average, in GaSb's symmetry, and the atoms lie up to 0.03 Å from its sites. A learned potential took the relaxation's first steps, and DFT finished it."]}, "run_times": {"this_property": ["r²SCAN+rVV10 single point, 7 runs (2 atoms): from 2 s (6×6×6 k-mesh) to 8 s (9×9×9 k-mesh) on 4 vCPUs, summing to 36 s.", "r²SCAN+rVV10 relaxation, 2 runs (2 atoms, 4 steps): 5 s (6×6×6 k-mesh) and 8 s (7×7×7 k-mesh) on 4 vCPUs.", "r²SCAN+rVV10 relaxation (90 atoms, 2×2×2 k-mesh, 4 steps): 11 min on 16 vCPUs (AMD EPYC).", "r²SCAN+rVV10 single point with band energies, 6 runs (2 atoms): from 2 s (6×6×6 k-mesh, bands at 46 k-points) to 14 s (7×7×7 k-mesh, bands at 83 k-points) on 4 vCPUs, summing to 31 s.", "r²SCAN+rVV10 single point with band energies (90 atoms, 1 k-point, bands at 16 k-points): 20 min on 16 vCPUs (Intel Xeon).", "r²SCAN+rVV10+SOC single point with band energies, 4 runs (2 atoms): from 7 s (6×6×6 k-mesh, bands at 8 k-points) to 12 s (6×6×6 k-mesh, with a search for the band edges) on 4 vCPUs, summing to 36 s.", "The learned potential PET-MAD, first guess at the structure, which DFT may not use (2 atoms): 13 s on 4 vCPUs (AMD EPYC).", "The learned potential PET-MAD, relaxations of the shaken end members, with the choice of their supercell (90 atoms): 48 s on 4 vCPUs (AMD EPYC).", "HSE06 single point with band energies, 4 runs (2 atoms, bands at 5 k-points): from 13 s (45 k-points) to 19 s (6×6×6 k-mesh) on 16 vCPUs (AMD EPYC), summing to 63 s.", "icet and the learned potential PET-MAD, search for a special quasirandom structure, and its relaxation to start DFT from (90 atoms): 35 s on 4 vCPUs (AMD EPYC).", "HSE06 single point with unfolded bands (90 atoms, 1 k-point, bands at 5 k-points): 51 min on 32 vCPUs (Intel Xeon).", "Together these used 36 vCPU-hours.", "Of these, the runs added for a random alloy's supercell used 36 vCPU-hours.", "Its runs, timed or not, include those on its pure end members."]}}